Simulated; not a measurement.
{"formula": "CdP2", "space_group": "I4_122", "property": "Bader charges", "method": {"name": "r²SCAN, with Bader's analysis of the density", "program": "our DFT code", "known_error": "In our tests on over 100 crystals, our DFT code's and VASP's mean charges of an element differed by 0.01 e in the median, and by about 0.3 e at most, in perchlorates, where our DFT code's match a calculation with all the electrons."}, "notes": ["A Bader charge is not an oxidation state: in a salt it's usually smaller, and in an alloy it also counts how the atoms share the space.", "Our own script averages the atoms' charges, and gives any maximum of the density on a bond between two like atoms of a non-metal or metalloid to those atoms."], "structure": {"cell": {"a": 7.75, "c": 4.481}, "sites": [["Cd", "4a", 0, 0, 0], ["P", "8f", 0.4234, 0.25, 0.125]], "relaxed_in": "r²SCAN", "starting_structure": "a calculated one from the Alexandria database"}, "values": {"mean_charges_e": {"Cd": 0.67, "P": -0.34}, "mean_basin_volumes_Å3": {"Cd": 21.7, "P": 22.8}}, "ground_state": {"method": "r²SCAN", "program": "our DFT code", "energy_above_hull_meV_per_atom": 20, "magnetic_order": "none"}, "notes_on_the_results": {"notes": ["The remaining notes are on the crystal's structure and ground state.", "The crystal lies 20 meV per atom above another structure of this formula, one from the Materials Project in space group P4_12_12.", "At its size, the gap in r²SCAN is typically 20 to 40% too narrow, by our tests, and can be under half the real one."]}, "run_times": {"this_property": ["Our DFT code, r²SCAN single point with Bader charges (6 atoms, 320 k-points): 10 s on 4 vCPUs (AMD EPYC)."]}}